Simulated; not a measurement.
{"formula": "C14H20N2NiO8S2", "space_group": "P-1", "property": "refractive index and optical absorption", "method": {"name": "r²SCAN+rVV10 by independent particles, moved to HSE06's gap, without excitons, local fields, phonons or spin–orbit coupling", "program": "dft", "known_error": "We have no test on magnets, and in our tests on 54 other crystals with direct gaps over 1.2 eV, it missed the refractive index measured below the gap by 3% on average."}, "notes": ["In a magnet one shift for all transitions is crude, and those within an ion's own shell, which colour many such crystals, are missing.", "The onsets share the error of HSE06's gap. In our tests on 44 magnetic insulators of 3d metals, HSE06 missed the measured gap, mostly an edge of absorption, by 0.7 eV on average, and was usually too wide.", "Coordinates of k are in the reciprocal axes of the conventional cell.", "The remaining notes are on the crystal's structure and ground state.", "Without a U, the gap in r²SCAN+rVV10 of a compound with moments on an open d shell can be several times too narrow.", "r²SCAN+rVV10 can choose the wrong magnetic order, or give one to a crystal that really has none."], "caution": "The crystal's structure or ground state is in some doubt; see the notes after the results.", "structure": {"cell": {"a": 6.234, "b": 6.768, "c": 11.776, "alpha": 93.06, "beta": 103.23, "gamma": 115.95}, "sites": [["N", "2i", 0.2147, 0.1223, 0.1709], ["H", "2i", 0.0865, 0.9768, 0.7613], ["H", "2i", 0.0764, 0.6861, 0.9123], ["H", "2i", 0.1204, 0.342, 0.8946], ["H", "2i", 0.162, 0.1336, 0.4481], ["H", "2i", 0.183, 0.643, 0.6767], ["H", "2i", 0.2815, 0.7932, 0.0349], ["H", "2i", 0.3457, 0.2888, 0.9071], ["H", "2i", 0.3909, 0.0878, 0.6235], ["H", "2i", 0.4223, 0.3618, 0.634], ["H", "2i", 0.4612, 0.7645, 0.8794], ["Ni", "1a", 0, 0, 0], ["C", "2i", 0.1149, 0.0972, 0.2619], ["C", "2i", 0.255, 0.1587, 0.3792], ["C", "2i", 0.3188, 0.6794, 0.2273], ["C", "2i", 0.3822, 0.7174, 0.6903], ["C", "2i", 0.4754, 0.7353, 0.3563], ["C", "2i", 0.463, 0.217, 0.1957], ["C", "2i", 0.4862, 0.749, 0.5949], ["O", "2i", 0.0861, 0.5725, 0.2035], ["O", "2i", 0.1906, 0.8292, 0.9647], ["O", "2i", 0.2258, 0.2923, 0.9472], ["O", "2i", 0.4419, 0.7501, 0.1544], ["S", "2i", 0.2788, 0.6715, 0.454]], "relaxed_in": "r²SCAN+rVV10", "starting_structure": "a measured one from the Crystallography Open Database"}, "values": {"refractive_index_at_long_wavelengths": 1.77, "electronic_permittivity": 3.15, "refractive_index_at_589_nm": 1.82, "refractive_index_at_589_nm_by_polarisation": {"at 3° from b": 1.57, "at 29° from a": 1.84, "at 30° from c": 2.01}, "birefringence_at_long_wavelengths": 0.385, "birefringence_at_589_nm": 0.44, "abbe_number": 24, "onset_of_direct_absorption_at_1_per_μm_eV": 4.22, "onset_above_band_gap_eV": 0.3, "onset_of_direct_absorption_at_10_per_μm_eV": 4.4, "direct_absorption_at_589_nm_per_μm": 0, "efficiency_of_an_ideal_solar_cell_0.5_μm_thick_by_direct_absorption_percent": 0.0}, "ground_state": {"method": "r²SCAN+rVV10", "program": "dft", "energy_above_hull_meV_per_atom": 162, "magnetic_order": "ferromagnetic", "kind_of_order_is_decided_in_this_method": false}, "notes_on_the_results": {"notes": ["Every transition is moved up by 1.16 eV, which makes the least direct gap 3.99 eV, as in HSE06. The band gap in HSE06 is 3.92 eV, and without a phonon or the flip of a spin nothing is absorbed between the two.", "The transition across r²SCAN+rVV10's least direct gap, at the zone-boundary point k = (0.5, 0, 0), is weak: its Kane energy 2|p|²/m is 0.02 eV, as a mean over polarisations. The first transition at that point whose mean Kane energy is 1 eV or more lies 0.72 eV higher.", "Some polarisation reaches 1 per μm at 4.02 eV, and at 4.91 eV all of them do, a spread of 0.89 eV. The first polarisation lies at 35° from b and the last at 20° from b, 37° apart. In between, the strongest absorption falls back to 0.33 per μm, at 4.16 eV.", "Up to 11 eV, the mean ε₂, smoothed by 0.1 eV, has 5 peaks, of which the lowest in energy and the most prominent are 3.4 at 4.9 eV, 2.7 at 6.6 eV, 2.4 at 8.2 eV and 2.1 at 9.3 eV.", "The remaining notes are on the crystal's structure and ground state.", "Its volume ends 6% smaller than in the measured structure from which it began. The calculation leaves out thermal and zero-point expansion.", "The magnetic order is undecided, since the lowest states are too close to rank with confidence.", "The gap depends on the order: in r²SCAN+rVV10 and on the same k-points, another state, with opposed spins and no net moment, has a gap that is 0.06 eV wider."]}, "run_times": {"this_property": ["HSE06 single point with band energies (47 atoms, 18 k-points, bands at 7 k-points, spin-polarised): 41 s on 16 vCPUs (AMD EPYC).", "r²SCAN+rVV10 single point with independent-particle optics (47 atoms, 108 k-points, 196 bands, k·p interpolation between the k-points, spin-polarised): 2.6 min on 16 vCPUs (Intel Xeon).", "r²SCAN+rVV10 single point with independent-particle optics (47 atoms, 108 k-points, 1 k-point for the optics, 70 empty bands, spin-polarised): 1.8 min on 16 vCPUs (AMD EPYC).", "Together these used 82 vCPU-minutes."]}}